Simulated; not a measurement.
{"formula": "Sr3AlP3", "space_group": "Cmce", "property": "band gap under pressure", "method": {"name": "r²SCAN+rVV10, from cells of slightly less and more volume with the shape and atoms relaxed, at 0 K", "program": "dft", "known_error": "In our tests of r²SCAN on nine mostly stiff crystals without moments, the gap's dE/d ln V was on average 1.0 eV from the measured one and its dE/dP 7 meV per GPa, though a soft crystal's error per GPa can be many times that."}, "notes": ["The remaining notes are on the crystal's structure and ground state.", "The gap in r²SCAN+rVV10 is typically 20 to 30% too narrow, by our tests."], "caution": "The crystal's structure or ground state is in some doubt; see the notes after the results.", "values": {"gap_slope_with_pressure_meV_per_GPa": -20.4, "gap_slope_with_log_volume_eV": 1.09, "least_direct_gap_slope_with_log_volume_eV": 1.09, "hydrostatic_bulk_modulus_GPa": 53.3}, "structure": {"cell": {"a": 18.642, "b": 6.435, "c": 12.372}, "sites": [["Sr", "8f", 0, 0.1688, 0.1529], ["Sr", "16g", 0.1772, 0.1848, 0.8684], ["Al", "8d", 0.4159, 0, 0], ["P", "8f", 0, 0.2075, 0.4003], ["P", "16g", 0.1576, 0.2004, 0.6189]], "relaxed_in": "r²SCAN+rVV10", "starting_structure": "a calculated one from the Alexandria database"}, "ground_state": {"method": "r²SCAN+rVV10", "program": "dft", "energy_above_hull_meV_per_atom": 0, "band_gap_eV": 1.4, "magnetic_order": "none"}, "notes_on_the_results": {"notes": ["With 2% less and more volume (steps of 0.02 in ln V), and the shape and atoms relaxed, the pressure changes by +1.11 and −1.02 GPa, which is a bulk modulus of 53.3 GPa. Each 1% of volume changes a by 0.34%, b by 0.36% and c by 0.30%.", "The r²SCAN+rVV10 gap changes by −23 meV when squeezed and by +21 meV when stretched, so dE/d ln V is 1.09 eV and dE/dP is −20.4 meV per GPa.", "The gap stays direct, so the least direct gap has nearly the same slope.", "The remaining notes are on the crystal's structure and ground state.", "Learned potentials relaxed some other structures of this formula and put them higher, and DFT didn't calculate them, so one may still be lower."]}, "run_times": {"this_property": ["r²SCAN+rVV10 relaxation in a fixed cell, 6 runs (28 atoms, 48 k-points): from 16 s (1 step) to 36 s (4 steps) on 16 vCPUs (AMD EPYC), summing to 2.4 min.", "r²SCAN+rVV10 single point with band energies, 3 runs (28 atoms, 12 k-points, bands at 46 k-points): 12 to 22 s each on 16 vCPUs (AMD EPYC), summing to 54 s.", "Together these used 53 vCPU-minutes."]}}